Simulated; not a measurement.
{"formula": "SnGe2F8", "space_group": "C2/m", "property": "one free layer's structure and bands, and the energy to peel it off the crystal", "method": {"name": "r²SCAN+rVV10, with HSE06 for the gap that is marked so", "program": "dft", "known_error": "In our tests its exfoliation energies lay within the wide scatter of measurements for three crystals and 35% under the one measurement for a fourth, the gaps of 11 monolayers were on average a fifth narrower than tunnelling spectra give on a substrate (which itself narrows them), and the ionisation energies of three dichalcogenides were within 0.15 eV of the usual values on a substrate, so that with the narrow gaps their affinities came out 0.4 to 0.6 eV too large, while wide-gap BN's ionisation energy was 1.5 eV too small. Those tests were all without HSE06."}, "notes": ["Here k is in the reciprocal vectors of the layer's cell.", "The layer's other figures leave out spin–orbit coupling.", "The shortest contact between the crystal's layers is F–F.", "The layer was relaxed with about 14 Å of vacuum between its images, keeping its symmetry, and wasn't tested for distortions or unstable vibrations. Its cell is converged to about 0.3% by its stress, with any steps made between relaxations in fixed cells.", "The space group and the ground state are the bulk crystal's, as are the sizes of the errors in the later notes, though their warnings about the method hold for the layer too.", "The remaining notes are on the crystal's structure and ground state.", "The gap of a halide in r²SCAN+rVV10 is typically 25 to 35% too narrow, by our tests."], "caution": "Some of these results are doubtful; see the notes after them.", "values": {"exfoliation_energy_meV_per_Å2": 14.4, "exfoliation_energy_meV_per_atom": 43, "layer_band_gap_eV": 4.11, "layer_gap_is_direct": true, "layer_valence_top_at": "k = (0.5, 0)", "layer_conduction_bottom_at": "k = (0.5, 0)", "layer_band_gap_hse06_eV": 4.9, "layer_band_gap_with_spin_orbit_eV": 4.11, "layer_ionisation_energy_eV": 7.36, "layer_electron_affinity_eV": 3.26, "layer_magnetic_order": "none", "layer_thickness_between_outermost_nuclei_Å": 2.76, "layer_strain_when_freed_percent": {"least": -1.1, "greatest": -0.6}, "layer_spacing_in_the_crystal_Å": 4.93, "shortest_contact_between_layers_Å": 2.94}, "structure": {"free_layer": {"layer_group_in_its_standard_setting": "c2/m11", "cell": {"a": 5.773, "b": 5.773, "gamma": 103.68}, "columns": ["element", "x", "y", "height_Å"], "atoms": [["Sn", 0.0, 0.0, 0.0], ["Ge", 0.601, 0.399, -1.378], ["Ge", 0.399, 0.601, 1.378], ["F", 0.8349, 0.1651, -1.31], ["F", 0.2939, 0.0984, -1.071], ["F", 0.9015, 0.7061, -1.071], ["F", 0.3749, 0.6251, -0.448], ["F", 0.6251, 0.3749, 0.448], ["F", 0.0984, 0.2939, 1.071], ["F", 0.7061, 0.9015, 1.071], ["F", 0.1651, 0.8349, 1.31]], "relaxed_in": "r²SCAN+rVV10"}, "bulk_crystal": {"cell": {"a": 9.178, "b": 7.176, "c": 5.093, "beta": 104.31}, "sites": [["Sn", "2a", 0, 0, 0], ["Ge", "4i", 0.3565, 0, 0.7203], ["F", "4i", 0.1292, 0, 0.738], ["F", "4i", 0.3864, 0, 0.0905], ["F", "8j", 0.1273, 0.1941, 0.218]], "relaxed_in": "r²SCAN+rVV10", "starting_structure": "a calculated one from the Alexandria database"}}, "ground_state": {"method": "r²SCAN+rVV10", "program": "dft", "energy_above_hull_meV_per_atom": 88, "magnetic_order": "none"}, "notes_on_the_results": {"notes": ["Where the edges lie is less sure than the gap, since other valleys may come close.", "In HSE06, by the DFT code, at the same positions and without spin–orbit coupling, the layer's gap is 4.90 eV, direct or nearly so. The crystal's gap in HSE06 is 4.68 eV.", "In the DFT code's r²SCAN+rVV10, the layer's gap is 4.11 eV with spin–orbit coupling and 4.11 eV without."]}, "run_times": {"this_property": ["r²SCAN+rVV10 single point, 6 runs (11 atoms): from 10 s to 15 s (both of those: 96 k-points) on 4 vCPUs (AMD EPYC), summing to 70 s.", "r²SCAN+rVV10 relaxation in a fixed cell, 4 runs (11 atoms, 16 k-points, cell with vacuum): from 7 s (5 steps) to 11 s (7 steps) on 16 vCPUs (AMD EPYC), summing to 33 s.", "r²SCAN+rVV10 single point with band energies, 4 runs (11 atoms, 16 k-points, cell with vacuum): from 9 s (bands at 29 k-points) to 14 s (bands at 49 k-points) on 16 vCPUs (AMD EPYC), summing to 46 s.", "HSE06 single point with band energies, 2 runs (11 atoms): 12 s (36 k-points, bands at 3 k-points) and 22 s (12 k-points, bands at 1 k-point, cell with vacuum) on 16 vCPUs (AMD EPYC).", "r²SCAN+rVV10+SOC single point with band energies (11 atoms, 15 k-points, bands at 9 k-points): 12 s on 16 vCPUs (AMD EPYC).", "Together these used 38 vCPU-minutes."]}}